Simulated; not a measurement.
{"formula": "NaPuO2(CO3)", "space_group": "P6_3/mmc", "property": "magnetic ground state among collinear orders", "method": {"name": "r²SCAN", "program": "dft", "known_error": "On compounds of Ce, Yb and the actinides in our tests, it told rightly whether a magnet has a net moment or is an antiferromagnet in 29 of 41, and gave moments to 30 of 43 that have no magnetic order."}, "notes": ["The moments are spins alone, and a site's is that within a sphere whose radius is about 0.4 of its atom's shortest bond.", "A label such as O1 counts that element's sites, in the structure's order.", "The values with spin–orbit coupling rest on a further run, with no atom moved and the spins started along c. All the others leave it out. A small change in an actinide's spin doesn't show that the coupling matters little.", "A partly filled 5f shell has several states in r²SCAN, and a calculation can end in one that is up to 0.1 eV per atom above the lowest, with another gap and another ranking of the magnetic orders.", "The moments on plutonium are the spins alone, without the orbital moment, which opposes the spin and is usually as large or larger. The real moments on plutonium, and their order, may be quite different, or they may vanish.", "r²SCAN puts the filled 5f levels of plutonium too high and the empty ones too low, so the real gap may be much wider than r²SCAN's, as it was by 1.5 to 2 eV in our tests of three dioxides.", "With spin–orbit coupling a gap in r²SCAN is usually too narrow, so it needn't be nearer the real one than the gap without."], "caution": "Some of these results are doubtful; see the notes after them.", "structure": {"cell": {"a": 5.048, "c": 9.233}, "sites": [["Na", "2a", 0, 0, 0], ["Pu", "2c", "1/3", "2/3", 0.25], ["C", "2d", "1/3", "2/3", 0.75], ["O", "4f", "1/3", "2/3", 0.0555], ["O", "6h", 0.8135, 0.627, 0.25]], "relaxed_in": "r²SCAN", "starting_structure": "a calculated one, made by putting other elements into a structure from the Materials Project or the Crystallography Open Database and relaxing it with the learned potential PET-OMat"}, "values": {"magnetic_order": "antiferromagnetic", "kind_of_order_is_decided_in_this_method": true, "net_moment_μB_per_formula_unit": 0.0, "site_moments_μB": {"Pu": [2.42, -2.42], "O1": [0.13, -0.13]}, "with_spin_orbit": {"sizes_of_spin_moments_μB": {"Pu": 2.32}}, "without_it_on_the_same_k_points": {"sizes_of_spin_moments_μB": {"Pu": 2.42}}, "list_of_orders": [{"order": "the ground state's order (spins opposed in 2/3 of the Pu–Pu pairs at 5.05 Å and 2/3 at 5.46 Å)", "energy_meV_per_magnetic_atom": -1.3}, {"order": "spins opposed in 2/3 of the Pu–Pu pairs at 5.05 Å and half at 5.46 Å", "energy_meV_per_magnetic_atom": -1.2}, {"order": "spins opposed in 2/3 of the Pu–Pu pairs at 5.05 Å and 1/3 at 5.46 Å", "energy_meV_per_magnetic_atom": -1.1}, {"order": "spins opposed in none of the Pu–Pu pairs at 5.05 Å and all at 5.46 Å", "energy_meV_per_magnetic_atom": -0.5}, {"order": "parallel spins", "energy_meV_per_magnetic_atom": 0}]}, "ground_state": {"method": "r²SCAN", "program": "dft", "energy_above_hull_meV_per_atom": 13}, "notes_on_the_results": {"notes": ["By their coarse meshes of k-points, the list's energies can be several meV off.", "The crystal lies 13 meV per atom above another structure of this formula, one built by analogy with a form of NaNpCO₅, in space group Pmn2_1.", "Spins are opposed in 2/3 of the Pu–Pu pairs at 5.05 Å and in 2/3 at 5.46 Å. The spins form alternating (110) layers, 2.5 Å apart.", "This is the lowest state found from seven collinear starts. The list's distances and energies, per Pu, are from rougher runs with fewer k-points, on the structure relaxed from parallel spins. With the full k-points, and relaxed only where that promised a gain, this state lies 1.3 meV per Pu below parallel spins. Relaxing this order promised next to no gain, so its structure is the one to which the parallel start relaxed. The list leaves out further states, from −0.3 up."]}}